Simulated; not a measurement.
{"formula": "Sc10Ga3Te3", "space_group": "P-62m", "property": "plasma frequency and Fermi velocity", "method": {"name": "r²SCAN", "program": "The DFT code and BoltzTraP2 26.3.1", "known_error": "In our tests on 28 metals, its plasma frequencies missed the measured ones by 13% in the median and were mostly too high, most of all in the magnets Fe and FeSn, at 1.7 and 2.6 times the measured."}, "notes": ["BoltzTraP2 interpolated the bands from 189 irreducible k-points. The sums over the Fermi surface are at 300 K, without spin–orbit coupling. The plasma frequency is Drude's, unscreened. All electrons are taken to have one mean free path λ, which isn't calculated. Correlations that make electrons heavier are left out.", "These are the figures of the magnetic order that is given, and can change much with that order."], "caution": "The crystal's structure or ground state is in some doubt; see the notes after the results.", "structure": {"cell": {"a": 8.238, "c": 5.899}, "sites": [["Sc", "3f", 0.2395, 0, 0], ["Sc", "3g", 0.7592, 0, 0.5], ["Sc", "4h", "1/3", "2/3", 0.2405], ["Ga", "3f", 0.6126, 0, 0], ["Te", "3g", 0.393, 0, 0.5]], "relaxed_in": "r²SCAN", "starting_structure": "a calculated one from the Alexandria database"}, "values": {"plasma_frequency_eV": 1.63, "rms_fermi_velocity_1e5_m_per_s": 1.92, "resistivity_times_mean_free_path_1e-16_ohm_m2": 40.0, "lowest_plasma_frequency_eV": 1.49, "highest_plasma_frequency_eV": 1.87, "resistivity_times_mean_free_path_along_best_axis_1e-16_ohm_m2": 34.3, "resistivity_times_mean_free_path_along_worst_axis_1e-16_ohm_m2": 43.6}, "ground_state": {"method": "r²SCAN", "program": "dft", "energy_above_hull_meV_per_atom": 25, "magnetic_order": "antiferromagnetic"}, "notes_on_the_results": {"notes": ["The plasma frequency is 1.49 eV in the ab plane and 1.87 along c, with a root mean square of 1.63. On their own k-mesh, these sums have 0.59 states per eV and atom at the Fermi level.", "The resistivity times λ is 43.6 × 10⁻¹⁶ Ω m² in the ab plane and 34.3 along c, with a harmonic mean of 40.0.", "The remaining notes are on the crystal's structure and ground state.", "DFT often gives a metal weak moments that the real one lacks, so this one's may not be real."]}, "run_times": {"this_property": ["r²SCAN single point with band energies, 5 runs (16 atoms, 324 k-points, spin-polarised): from 41 s (bands at 40 k-points) to 2.9 min (bands at 320 k-points) on 16 vCPUs (AMD EPYC), summing to 8.7 min.", "BoltzTraP2, band interpolation and Boltzmann transport, 3 runs (16 atoms, 18 bands): from 3 s (72 irreducible k-points) to 4 s (40 irreducible k-points) on 4 vCPUs (AMD EPYC), summing to 10 s.", "Together these used 2.3 vCPU-hours."]}}